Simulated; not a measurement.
{"formula": "BeS", "space_group": "F-43m", "property": "point defect", "of": {"defect": "S vacancy"}, "method": {"name": "HSE06 supercell at one k-point, with the atoms held where r²SCAN left them after a search in PBEsol, and corrected for its size", "program": "VASP 6.6.1, with our DFT code for the band gap and the permittivities, and pydefect 0.10.1 for the correction", "known_error": "Seven anion vacancies' levels were 0.5 eV from measured ones on average."}, "notes": ["The remaining notes are on the crystal's structure and ground state.", "The gap in r²SCAN is typically 20 to 30% too narrow, by our tests."], "caution": "Some of these results are doubtful; see the notes after them.", "values": {"host_band_gap_eV": 4.09, "stable_charges": [2, 1, 0], "transition_levels": [{"charges": "+2/+1", "above_valence_band_eV": 2.16, "below_conduction_band_eV": 1.93}, {"charges": "+1/0", "above_valence_band_eV": 2.3, "below_conduction_band_eV": 1.8}]}, "structure": {"cell": {"a": 4.869}, "sites": [["Be", "4a", 0, 0, 0], ["S", "4c", 0.25, 0.25, 0.25]], "relaxed_in": "r²SCAN", "starting_structure": "a measured one from the Crystallography Open Database"}, "ground_state": {"method": "r²SCAN", "program": "our DFT code", "energy_above_hull_meV_per_atom": 0, "magnetic_order": "none"}, "notes_on_the_results": {"notes": ["Charges from +2 to −4 were calculated, in a supercell of 54 atoms whose images lie 10.3 Å apart. There, at one mean-value k-point, away from Γ, VASP relaxed 20 defect structures with PBEsol, and then, with r²SCAN, the best at each charge that the defect held. A relaxation stops, often at its first step in the second functional, once it is predicted to gain under 4 meV more in the first or 8 meV in the second, and that gain is counted. One that runs out of steps may have up to 50 meV left. The size correction (after Kumagai and Oba) uses a static permittivity of 7.1.", "VASP then ran HSE06 on four of the defect's structures and on the perfect cell, with the atoms held. Those are the states that were stable in r²SCAN or might become so, and the hybrid hasn't tested any other charge. The valence-band top is the perfect cell's highest level, moved by r²SCAN's step from its k-point to the true top, and the gap of 4.1 eV is HSE06's by our DFT code.", "As the Fermi level rises through the gap, the defect's charge goes from +2 to +1, then 0. (+2/+1) lies 2.16 eV above the valence-band top and 1.93 eV below the conduction-band bottom. (+1/0) lies 2.30 eV above the valence-band top and 1.80 eV below the conduction-band bottom. No negative state was found to be stable in the gap (though the crossing (0/−1) lies only 0.41 eV inside the conduction band).", "Counting from the valence-band top, the study from r²SCAN's energies, in the same gap, has (+2/+1) at 2.11 eV; (+1/0) at 2.32 eV.", "At a charge of +2, its 4 nearest Be (at first 2.11 Å away) move about 0.5 Å outwards. At a charge of +1, with one unpaired electron and 71% of the atoms' spin on four Be, its 4 nearest Be (at first 2.11 Å away) move about 0.25 Å outwards. At a charge of 0, its 4 nearest Be (at first 2.11 Å away) move about 0.1 Å inwards.", "The charge +1 is stable by only 0.07 eV, which is within this method's error, so it may not be stable at all. HSE06 often makes so wide a gap too narrow, by a few tenths of an eV or, in the widest, by over 2 eV, so levels may lie further from one edge or both than is given, and one just inside the true gap may be missed."]}, "run_times": {"this_property": ["Our DFT code, r²SCAN single point (2 atoms, 7×7×7 k-mesh): 1 s on 4 vCPUs (Intel Xeon).", "Our DFT code, HSE06 single point with band energies (2 atoms, 6×6×6 k-mesh, bands at 2 k-points): 3 s on 16 vCPUs (AMD EPYC).", "Our DFT code, r²SCAN single point with band energies (2 atoms, 9×9×9 k-mesh, bands at 4 k-points): 2 s on 4 vCPUs (AMD EPYC).", "Our DFT code, r²SCAN DFPT Γ-point phonons, permittivity and Born charges with their ground state (2 atoms, 7×7×7 k-mesh, 8×8×8 k-mesh for the field's response in a reduced basis): 19 s on 4 vCPUs (AMD EPYC).", "pydefect, finite-size charge corrections, 25 runs: 2 to 4 s each on 4 vCPUs, summing to 78 s.", "Its runs, timed or not, include those on the perfect crystal, and the semilocal search for the defect's structures."]}}